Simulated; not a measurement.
{"formula": "ThOSe", "space_group": "P4/nmm", "property": "relaxed structure and ground state", "method": {"name": "rev-vdW-DF2", "program": "VASP 6.6.1", "in_general": "The crystal is relaxed with density functional theory in VASP, a plane-wave PAW code, using rev-vdW-DF2, a nonlocal van der Waals functional, with spin. DFT starts from a learned potential's guess (PET-MAD or PET-OMat) where that lies near the starting structure, and from the starting structure too where the guess goes far. A few collinear magnetic orders are tried wherever a moment survives, and the relaxation keeps the starting symmetry unless such an order lowers it. All this is at 0 K, for perfectly ordered crystals, without zero-point energy, spin–orbit coupling or a Hubbard U. VASP gives the energies, forces and stresses, and our own optimiser moves the atoms and the cell, with the stress corrected for the finite cutoff."}, "notes": ["Thorium has no stable isotope, so this crystal is radioactive."], "values": {"volume_Å3_per_atom": 19.07, "density_g_per_cm3": 9.49, "formation_energy_eV_per_atom": -3.056, "band_gap_eV": 0.76, "least_direct_gap_eV": 0.76, "magnetic_order": "none"}, "structure": {"origin_choice": 2, "cell": {"a": 4.027, "c": 7.055}, "sites": [["Th", "2c", 0.25, 0.25, 0.1881], ["O", "2a", 0.75, 0.25, 0], ["Se", "2c", 0.25, 0.25, 0.6363]], "relaxed_in": "rev-vdW-DF2", "starting_structure": "a measured one from the Crystallography Open Database", "before_relaxation": {"space_group": "P4/nmm", "origin_choice": 2, "cell": {"a": 4.018, "c": 7.02}, "sites": [["Th", "2c", 0.25, 0.25, 0.1896], ["O", "2a", 0.75, 0.25, 0], ["Se", "2c", 0.25, 0.25, 0.6367]]}}, "measured": ["Measured at 100 K: a = 4.018 Å and c = 7.020 Å (Koscielski et al., Inorganic Chemistry, 2012; COD 4329800). The relaxed volume is 0.9% larger. In the measured cell, the relaxed fractional coordinates put every atom within 0.02 Å of its measured place."], "notes_on_the_results": {"notes": ["Relaxed ThOSe: space group P4/nmm, 6 atoms in the primitive cell, 19.07 Å³ per atom, 9.49 g/cm³", "Neighbours: Th has 4 O at 2.41 Å and 5 Se (4 at 3.11 and 1 at 3.16 Å) [1 more Se at 3.89 Å]. O has 4 Th at 2.41 Å. Se has 5 Th (4 at 3.11 and 1 at 3.16 Å). The shortest Th–Th distance is 3.89 Å.", "Formation energy: −3.056 eV per atom, from fcc Th (space group Fm-3m), O₂ molecules and trigonal Se (space group P3_121).", "Magnetism: no moments survive from a start with parallel spins.", "Band gap (rev-vdW-DF2): 0.76 eV, direct, at Γ."]}, "run_times": {"this_calculation": ["VASP, rev-vdW-DF2 single point, 3 runs (6 atoms): from 37 s (75 k-points, spin-polarised, light settings) to 44 s (192 k-points) on 16 vCPUs (Intel Xeon), summing to 2.0 min.", "The learned potential PET-OMat, finite-difference Hessian to precondition DFT's relaxation (6 atoms): 11 s on 4 vCPUs (AMD EPYC).", "VASP, rev-vdW-DF2 relaxation (6 atoms, 96 k-points, 4 steps): 88 s on 16 vCPUs (Intel Xeon).", "VASP, rev-vdW-DF2 single point with band energies (6 atoms, 192 k-points, bands at 126 k-points): 93 s on 16 vCPUs (Intel Xeon).", "Together these used 81 vCPU-minutes."]}}